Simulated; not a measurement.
{"formula": "HfS2", "space_group": "P-3m1", "property": "point defect", "of": {"defect": "interstitial S"}, "method": {"name": "HSE06 supercell at one k-point, with the atoms relaxed from where r²SCAN+rVV10 left them after a search in PBEsol, and corrected for its size, with r²SCAN+rVV10's changes of energy in a larger supercell of 108 atoms", "program": "VASP 6.6.1, with our DFT code for the band gap and the permittivities, and pydefect 0.10.1 for the correction", "known_error": "This sort of defect wasn't checked systematically, but donors' levels deeper than 0.1 eV were 0.3 eV from measured ones on average, and anion vacancies' 0.5 eV; those tests had no larger supercell and no relaxation in the hybrid."}, "notes": ["Charges from +2 to −2 were calculated, in a supercell of 54 atoms whose images lie 10.9 Å apart. There, at one mean-value k-point, away from Γ, VASP relaxed 19 defect structures with PBEsol, and then, with r²SCAN+rVV10, the best at each charge that the defect held. A relaxation stops, often at its first step in the second functional, once it is predicted to gain under 4 meV more in the first or 8 meV in the second, and that gain is counted. One that runs out of steps may have up to 50 meV left. The size correction (after Kumagai and Oba) uses a static permittivity of 5 to 36 by axis.", "The remaining notes are on the crystal's structure and ground state.", "The gap in r²SCAN+rVV10 is typically 20 to 30% too narrow, by our tests."], "caution": "Some of these results are doubtful; see the notes after them.", "structure": {"cell": {"a": 3.63, "c": 5.88}, "sites": [["Hf", "1a", 0, 0, 0], ["S", "2d", "1/3", "2/3", 0.2445]], "relaxed_in": "r²SCAN+rVV10", "starting_structure": "a calculated one from the Materials Project"}, "values": {"host_band_gap_eV": 1.88, "stable_charges": [2, 0], "further_charges_may_be_stable": true, "transition_levels": [{"charges": "+2/0", "above_valence_band_eV": 0.16, "below_conduction_band_eV": 1.72}]}, "ground_state": {"method": "r²SCAN+rVV10", "program": "our DFT code", "energy_above_hull_meV_per_atom": 0, "magnetic_order": "none"}, "notes_on_the_results": {"notes": ["VASP then relaxed the perfect cell and five of the defect's structures in HSE06, on the same lattice but without dispersion forces. The perfect cell's atoms moved by up to 0.01 Å, which gained 0.01 eV, and the defect's structures were given the same moves beforehand. The valence-band top is the perfect cell's highest level, moved by r²SCAN's step from its k-point to the true top. The gap of 1.88 eV is HSE06's by our DFT code on r²SCAN's structure, plus the 0.02 eV by which relaxing widened it at the cell's k-point. These values leave out spin–orbit coupling, which hardly changes the ground state's gap.", "With r²SCAN+rVV10, VASP also relaxed the states that are stable or nearly so in a larger supercell, of 108 atoms whose images lie 13.9 Å apart, and corrected them likewise. That changed their energies by +0.66 eV at +2, +0.01 eV at +1, +0.11 eV at 0, +0.27 eV at −1 and +0.50 eV at −2. HSE06 wasn't run in that cell, and its energies at those charges are given the same changes.", "As the Fermi level rises through the gap, the defect's charge goes from +2 to 0. (+2/0) lies 0.16 eV above the valence-band top and 1.72 eV below the conduction-band bottom. It takes more than one electron at once, but there the charge +1 lies 0.10 eV higher, so near that a negative U isn't shown. No negative state was found to be stable in the gap (though the crossing (0/−2) lies only 0.23 eV inside the conduction band).", "Counting from the valence-band top, the study from r²SCAN+rVV10's energies, in HSE06's gap of 1.86 eV on r²SCAN's structure, has (+2/+1) at 0.06 eV; (+1/0) at 0.17 eV.", "At a charge of 0, it has 1 S at 2.06 Å and 1 Hf at 2.50 Å, and one S atom has moved 1.0 Å away from it. At a charge of +2, it has 2 S at 2.01 to 2.10 Å.", "At a charge of −2 it can rearrange, but the best such structure that was found misses being stable by 0.45 eV where it comes nearest: it has 2 Hf at 2.38 Å and 4 S at 2.88 Å.", "The defect's own relaxation in HSE06 gained 0.04 eV at +2, 0.03 eV at +1, 0.01 eV at 0, 0.01 eV at −1 and 0.01 eV at −2.", "The following capture's numbers are only for information, and aren't settled, since one of its two states isn't counted as stable. At a charge of +2 the defect can capture an electron from the conduction-band bottom, which frees 1.62 eV. The atoms then move, by 19.2 amu^½ Å in mass-weighted distance, and give 1.06 eV to phonons, so the emission peaks at 0.56 eV. Of that relaxation, 0.02 eV is the correction for the cell's size, mostly for the ions' polarisation beyond it. The motion and its forces are only those within the cell. By the forces that set off that motion, the phonons' mean energy is 18 meV, and so the Huang–Rhys factor is 60. That makes the band 0.32 eV wide at half its height in the cold, and 0.56 eV at 300 K. The two states' parabolas cross 0.07 eV up, which is the classical barrier to capture without light. Any error in HSE06's gap passes into these energies. This capture is at the level (+2/+1), 0.25 eV above the valence-band top and 1.62 eV below the conduction-band bottom. That isn't among the levels above, since the state at a charge of +1 misses being stable by 0.10 eV where it comes nearest. In that state, with one unpaired electron and 48% of the atoms' spin on one S, it has 1 S at 1.99 Å.", "At a charge of +2 at least one starting structure didn't settle, or rearranged the whole cell, and is left out. That near the valence-band top, and at so high a charge, (+2/0) may not lie in the gap at all, given the error of the correction for the cell's size.", "Each charge's spin was chosen in PBEsol, at a k-point that splits degenerate levels, so a higher one may be the true one. At a charge of +2 the larger supercell changed the energy by far more than is usual, so the two cells may have relaxed to different structures, and the energies and levels there are less sure. The capture's numbers may then be far off, since its energy includes that change, and its relaxation is the first cell's. Only the nearest neighbours are listed, so longer bonds may be left out.", "The remaining notes are on the crystal's structure and ground state.", "Only estimates put some other structures of this formula higher, so one may still be lower. They rest on stored DFT results in our DFT code's r²SCAN, shifted by a fit to the scale of our DFT code's r²SCAN+rVV10. Only the shift depends on structures that a learned potential relaxed."]}, "run_times": {"this_property": ["Our DFT code, r²SCAN single point, 2 runs (3 atoms): 3 s (196 k-points) and 5 s (700 k-points) on 4 vCPUs (AMD EPYC).", "Our DFT code, r²SCAN single point with band energies, 3 runs (3 atoms): from 4 s (320 k-points, bands at 4 k-points) to 6 s (196 k-points, bands at 119 k-points) on 4 vCPUs (AMD EPYC), summing to 15 s.", "Our DFT code, HSE06 single point with band energies (3 atoms, 288 k-points, bands at 4 k-points): 27 s on 16 vCPUs (AMD EPYC).", "Our DFT code, r²SCAN DFPT Γ-point phonons, permittivity and Born charges with their ground state (3 atoms, 288 k-points, 288-point k-mesh for the density and further k-points of its own for the field's response): 22 s on 4 vCPUs (AMD EPYC).", "pydefect, finite-size charge corrections, 27 runs: 2 to 3 s each on 4 vCPUs, summing to 69 s.", "Its runs, timed or not, include those on the perfect crystal, and the semilocal search for the defect's structures."]}}